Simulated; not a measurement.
{"material": "amorphous Al₄₀Sn₄₀In₂₀ oxide", "nominal_atomic_percent": {"Al": 14.81, "In": 7.41, "O": 62.96, "Sn": 14.81}, "how_its_cells_were_made": "The learned potential PET-MAD-S 1.6 cooled 6 melts of about 99 atoms (starting temperature 3400 to 3900 K) at 75 to 87 K/ps, with its pressure corrected to DFT's, to 45% of their starting temperature, and then to 300 K in a few ps. VASP, in r²SCAN+rVV10 without spin, then relaxed each glass's atoms and volume at 0 K. Springs kept the hot anions from pairing. So fast a quench leaves more disorder than a real glass has, and the composition may really crystallise or unmix.", "cell": "Number 6 of 6. One cell's values scatter about the glass's.", "atoms_in_the_cell": {"Al": 15, "In": 7, "O": 61, "Sn": 14}, "structure": {"method": "A learned potential's quench, last relaxed in r²SCAN+rVV10 by our DFT code.", "cubic_cell_side_angstrom": 10.673, "positions_angstrom": {"Al": [[3.51, 0.09, 3.56], [0.92, 0.06, 5.14], [2.11, 5.51, 1.77], [1.71, 6.02, 8.96], [0.23, 4.78, 3.76], [9.98, 7.86, 4.99], [5.81, 6.68, 2.38], [1.62, 3.38, 0.14], [3.16, 7.86, 3.36], [2.4, 3.06, 3.31], [9.44, 5.07, 10.13], [1.73, 2.65, 6.37], [8.42, 3.2, 5.85], [3.88, 3.85, 8.39], [7.76, 7.55, 10.67]], "In": [[2.85, 8.49, 0.39], [7.78, 9.23, 2.5], [6.02, 10.54, 10.01], [2.97, 0.96, 9.46], [1.1, 0.27, 1.71], [6.85, 4.86, 8.36], [3.95, 10.57, 6.81]], "O": [[0.45, 5.91, 2.26], [9.27, 3.66, 4.33], [2.82, 9.41, 2.69], [0.11, 0.35, 3.59], [2.72, 1.41, 2.75], [3.92, 10.13, 0.04], [2.9, 2.44, 7.62], [7.26, 8.7, 4.49], [8.14, 3.88, 9.85], [9.75, 9.3, 8.39], [0.59, 3.12, 3.03], [4.87, 7.6, 3.54], [9.64, 8.31, 3.33], [8.34, 1.53, 6.22], [2.69, 10.61, 5.12], [1.53, 1.56, 0.15], [3.13, 6.93, 1.8], [7.83, 2.86, 2.19], [8.88, 8.76, 0.73], [2.46, 7.46, 4.87], [3.23, 3.15, 9.92], [6.57, 7.7, 1.29], [6.88, 3.76, 5.24], [2.11, 4.93, 3.76], [8.67, 4.37, 7.11], [7.82, 0.96, 9.42], [9.0, 6.22, 0.74], [5.31, 2.95, 3.42], [10.28, 1.69, 8.72], [0.53, 1.47, 6.04], [5.37, 1.23, 5.88], [4.54, 5.4, 5.36], [1.17, 6.85, 7.11], [5.35, 3.64, 7.42], [0.9, 8.95, 0.99], [8.11, 6.48, 9.16], [10.4, 6.1, 4.84], [6.53, 6.73, 7.04], [10.52, 3.7, 0.14], [9.71, 1.15, 1.32], [0.25, 9.2, 5.78], [2.18, 10.22, 7.95], [6.96, 6.16, 3.72], [9.16, 7.35, 6.52], [5.25, 0.04, 3.54], [10.63, 5.52, 8.84], [7.83, 0.68, 3.69], [5.18, 9.08, 6.0], [1.92, 5.29, 10.61], [5.65, 5.03, 1.81], [6.89, 8.67, 9.48], [2.99, 2.9, 5.05], [4.82, 0.65, 8.53], [6.84, 10.57, 1.25], [7.62, 9.9, 6.97], [1.88, 7.75, 9.34], [2.92, 5.25, 7.85], [5.1, 4.82, 9.59], [1.0, 4.3, 6.16], [2.84, 3.83, 1.67], [5.4, 2.05, 0.69]], "Sn": [[7.85, 8.09, 7.84], [8.99, 0.52, 7.81], [4.66, 3.83, 0.56], [9.54, 1.92, 3.18], [6.23, 1.38, 2.38], [9.2, 2.17, 10.33], [10.19, 5.6, 6.86], [10.25, 7.59, 1.58], [2.56, 5.71, 5.74], [5.82, 7.25, 5.27], [6.95, 4.24, 3.3], [4.97, 3.17, 5.52], [0.9, 8.76, 7.77], [6.65, 10.49, 5.26]]}}, "density": {"method": "The volume that VASP's r²SCAN+rVV10 gave after the learned potential's quench.", "known_error": "It was 4% from the measured density (root mean square) in 45 oxide glasses and dense films.", "g_per_cm3": 5.25}, "thermal_conductivity": {"method": "Calculated by the harmonic theory of Allen and Feldman, in r²SCAN+rVV10 without spin, by our plane-wave PAW DFT code. That relaxed the cell's atoms again at its volume, to 0.003 eV/Å, and found its force constants by perturbation theory, at 500 eV and Γ. They were interpolated to 4×4×4 wavevectors, with the long-ranged forces of the Born charges. A mode's diffusivity sums its couplings to the others by the heat flux, and we gave that sum's delta function a Gaussian's standard deviation of 1.3 meV, which is four spacings of the lower half of the modes. The modes have Bose–Einstein statistics, and the structure is frozen at every temperature. Anharmonicity, the long free paths of sound waves, any electrons' heat and a film's interfaces are left out.", "known_error": "It usually reads low, and it failed its check on films. For about 55 bulk oxide glasses at room temperature, it gave a median 0.8 of the measured value, and 0.65 to 1.1 for eight in ten. About a quarter of those were measured as diffusivities, which we multiplied by our own heat capacities. For 19 oxide and nitride films the median was 0.8 too, but that range was 0.5 to 1.6, and it predicted the changes between one laboratory's films no better than assuming none. In–Zn and In–Ga–Zn oxides read 0.45 to 0.75, and no oxide of Hf or Zr could be checked. Other temperatures are nearly unchecked, and the cold values can be much lower still, as Si₃N₄'s was at 100 K.", "at_300_k_w_per_m_k": 0.804, "along_x_y_and_z_at_300_k_w_per_m_k": [0.736, 0.827, 0.848], "by_temperature_w_per_m_k": {"100 K": 0.403, "150 K": 0.557, "200 K": 0.668, "250 K": 0.747, "300 K": 0.804, "400 K": 0.875, "500 K": 0.916, "600 K": 0.94}}, "dielectric_response": {"method": "Perturbation theory in r²SCAN+rVV10 by our DFT code, on a shifted 2×2×2 mesh, with the ions' part from the harmonic modes at Γ. One soft mode can dominate that part in a cell.", "known_error": "These weren't themselves checked against measurements. In 356 oxide cells both constants were a median 2% above those of a method in VASP, whose static constant erred by about 25% against measured oxides. That one was 1.6 to 1.8 times too high for five of nine films with much La or Zr, and only 0.4 to 0.6 of the four highest measured constants, those of Nb₂O₅, SrTa₂O₆, LaLuO₃ and a bismuth borate.", "electronic_dielectric_constant": 3.64, "static_dielectric_constant": 11.1, "mean_born_charges_e": {"Al": 2.83, "In": 3.29, "O": -1.97, "Sn": 3.91}}, "run_times": ["r²SCAN+rVV10 relaxation, perturbation theory with a field and Allen–Feldman sums in our DFT code (97 atoms): 521 s on 16 vCPUs (AMD EPYC)."]}